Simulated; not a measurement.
{"formula": "KZnF3", "space_group": "Pm-3m", "property": "the electronic and static permittivities, Born charges and optical vibrations at Γ", "method": {"name": "the dielectric response, starting from the crystal as relaxed in r²SCANh", "program": "our DFT code", "run_in": "r²SCANh", "as_run": ["Our DFT code calculated the response to a field and the vibrations at Γ by perturbation theory in r²SCANh, for the relaxed crystal."], "by_quantity": ["birefringence: r²SCANh, of the electrons alone, at long wavelengths; in size", "refractive index: r²SCANh, of the electrons alone, at long wavelengths"], "in_general": "Perturbation theory gives the electronic permittivity and, except in most magnets, the Born charges. Where it can't take the ground state's functional, another stands in. Harmonic vibrations give the ions' part. Against measurements, r²SCAN's electronic permittivity was typically 5% off (HSE06's 2%), at worst 31% high or 66% low, and the top frequency 3%. Across 120 crystals, r²SCAN's static permittivity was typically 4% off below 20, and 21% above. Our DFT code gives the electrons' response and force constants. A repeat uses VASP. Our own scripts take slopes where runs give only forces or Berry phases, impose symmetry and sum rules, find the modes, and apply Gonze and Lee's formulas."}, "notes": ["Our DFT code calculated the response to a field and the vibrations at Γ by perturbation theory in r²SCANh, for the relaxed crystal."], "values": {"electronic_permittivity": 2.21, "static_permittivity": 8.2, "refractive_index": 1.487, "birefringence": 0, "lowest_optical_vibration_at_Γ_in_cm⁻¹": 133, "highest_vibration_at_Γ_without_the_longitudinal_shift_in_cm⁻¹": 431, "highest_vibration_at_Γ_with_the_longitudinal_shift_in_cm⁻¹": 503}, "structure": {"cell": {"a": 4.037}, "sites": [["K", "1a", 0, 0, 0], ["Zn", "1b", 0.5, 0.5, 0.5], ["F", "3c", 0, 0.5, 0.5]], "relaxed_in": "r²SCANh", "starting_structure": "a measured one from the Crystallography Open Database"}, "notes_on_the_results": {"notes": ["Electronic permittivity ε∞, with the ions held: 2.21. Well below the gap and above the vibrations, the mean gives a refractive index of 1.487.", "Born charges in e, as means over directions: K +1.18, Zn +2.30, F −1.16 (principal values −1.67, −0.91 and −0.91).", "Static permittivity, with the ions free and the cell held: 8.18. Of the 5.97 that the ions add to the mean, 3.31 comes from the vibration at 194 cm⁻¹ (kinetic energy 62% F and 38% Zn), 2.13 from that at 133 cm⁻¹ (76% K, 12% Zn and 12% F) and 0.54 from that at 431 cm⁻¹ (91% F). The polar vibrations' mean frequency, weighted by what each adds and taken over inverse squares, is 168 cm⁻¹.", "Optical vibrations at Γ, without the longitudinal shift, in cm⁻¹: 133* (×3), 162 (×3), 194* (×3), 431* (×3). Those marked * are infrared-active. The lowest one's kinetic energy is 76% K, 12% Zn and 12% F, and the highest one's 91% F. With the field that a long polar wave brings, the highest frequency in any direction is 503 cm⁻¹, and that vibration's kinetic energy is 80% F and 18% Zn."]}, "run_times": {"this_calculation": ["Our DFT code, r²SCANh DFPT Γ-point phonons with their ground state (5 atoms, 128 k-points): 52 s on 16 vCPUs (AMD EPYC).", "Our DFT code, r²SCANh single point (5 atoms, 54 k-points): 3 s on 16 vCPUs (AMD EPYC).", "Our DFT code, r²SCANh DFPT permittivity and Born charges with their ground state (5 atoms, 54 k-points): 9 s on 16 vCPUs (AMD EPYC).", "Together these used 17 vCPU-minutes."]}}